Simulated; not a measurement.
{"formula": "ScV2B6", "space_group": "P6/mmm", "property": "magnetic ground state among collinear orders", "method": {"name": "r²SCAN", "program": "dft", "known_error": "On metals of V to Ni other than oxides and halides in our tests, it told rightly whether a magnet has a net moment or is an antiferromagnet in 82 of 96, made strong magnets' net moments 14% too large on average, and gave moments to 13 of 22 that have no magnetic order. Its competing phases and elements may have used any of our builds. Put on one zero, their energies agreed within 0.13 meV per atom in nine of ten, but about one magnetic run in fifty ended in another state."}, "notes": ["The moments are spins alone, and a site's is that within a sphere whose radius is about 0.4 of its atom's shortest bond.", "Plain r²SCAN's moments in the antiferromagnetic metals that we tested were about right where the measured ones are large, but 1 to 2 μB too high where those are about 2 μB or less. Plain r²SCAN also gives moments, small or large, to many metals that have no magnetic order."], "caution": "Some of these results are doubtful; see the notes after them.", "structure": {"cell": {"a": 5.232, "c": 3.224}, "sites": [["Sc", "1a", 0, 0, 0], ["V", "2c", "1/3", "2/3", 0], ["B", "6k", 0.3376, 0, 0.5]], "relaxed_in": "r²SCAN", "starting_structure": "a calculated one from the Alexandria database"}, "values": {"magnetic_order": "antiferromagnetic", "kind_of_order_is_decided_in_this_method": true, "net_moment_μB_per_formula_unit": 0.0, "site_moments_μB": {"V": [0.77, -0.77]}, "list_of_orders": [{"order": "the ground state's order (spins opposed in all of the V–V pairs at 3.02 Å)", "energy_meV_per_magnetic_atom": -11.4}, {"order": "no moments", "energy_meV_per_magnetic_atom": 0}]}, "ground_state": {"method": "r²SCAN", "program": "dft", "energy_above_hull_meV_per_atom": 25}, "notes_on_the_results": {"notes": ["By their coarse meshes of k-points, the list's energies can be several meV off.", "Spins are opposed in all of the V–V pairs at 3.02 Å and in all at 3.22 Å. Only some starts reach its moments, and DFT often gives such a metal moments that the real one lacks, so this one's may not be real.", "This is the lowest state found from 11 collinear starts. The list's distances and energies, per V, are from rougher runs with fewer k-points, on the structure relaxed from parallel spins. With the two compared states relaxed and with the full k-points, this state lies 21 meV per V below the state without moments."]}}